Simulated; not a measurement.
{"series": "Bi through sheets with O in place of one chalcogen of the upper face", "what_changes": "the sheet", "about": "These values are gathered from the members' own records, and the series may have further members that aren't given here. A pair of members is compared in the methods that have both. The methods disagree on it if two put it in opposite orders, each by more than any stated margin, and it's otherwise too close to tell if one is within that margin. Signs are counted likewise. A percentage is null where the mean size is within the margin. Agreement between methods doesn't show that they're right.", "quantities": [{"quantity": "the barrier for one neutral atom to pass through, from where it lands on the upper face (0 where it falls into the opening; a low one can hide a deep trap, as it leaves out the energy to get away), in eV", "methods_and_checks": ["Plane-wave PAW DFT in our DFT code, on a neutral, free-standing sheet. r²SCAN+rVV10 (in TaS₂ and NbS₂, rev-vdW-DF2) relaxed the minima and paths, which the learned potential PET-MAD-S 1.6 proposed, and the other functionals are single points at its structures. The barriers are unchecked, as we found no measured one for a metal's passage through a known opening. Against related measurements, mostly on supported sheets or bulk crystals, r²SCAN+rVV10 missed two of our marks. Taking a top under the free atom's energy plus 0.3 eV as passable, it gave 4 of 5 reported outcomes (3 of them inferred with DFT's help), but not the only one that was blocked, Au at bilayer silica. For K on graphene it gave a binding 46% (0.46 eV) stronger, and a height just over 7% lower, than those on graphite, against marks of 25% and 7%. It met our marks on 6 bond lengths in graphene's holes (1.2% off on average; 4 are EXAFS fits of N-doped carbon powders) and on adatoms' sites and magnetism (5 of 6 right, but not Co's site). The search can miss a lower path or minimum. A second one, with other random starts and twice the effort, moved 5 of 58 random cases' barriers by over 0.1 eV: one down by 0.4 eV (53%), and four up by 8 to 14%. Another learned potential led DFT to a barrier over 0.1 eV lower in 2 of 27 (by 4 to 5%), and to such a deeper minimum in 1 of 28 (by 7% of its binding). Cells about twice as large moved 10 barriers by 0.05 eV on average (1.5% of their mean, but 45% of the smallest), and their binding energies by up to 7%, though the cases that depend most on the k-mesh weren't among them. In 4 cases VASP, on the same structures, differed by up to 0.02 eV in the barrier (at most 8%) and up to 0.13 eV in the binding energy (29% of that one)."], "members": [{"member": "monolayer 1H-MoSe₂", "note": "In r²SCAN+rVV10 the cell's moment is 3 μB at the upper landing and 1 at the top, so the barrier assumes that the spin changes freely on the way.", "r²SCAN+rVV10": 5.38, "HSE06+rVV10": 4.66, "rev-vdW-DF2": 4.98, "RPBE": 5.4}, {"member": "monolayer 1H-MoS₂", "note": "In r²SCAN+rVV10 the cell's moment is 3 μB at the upper landing and 1 at the top, so the barrier assumes that the spin changes freely on the way.", "r²SCAN+rVV10": 7.51, "HSE06+rVV10": 6.61, "rev-vdW-DF2": 7.1, "RPBE": 7.66}, {"member": "monolayer 1H-MoTe₂", "note": "In r²SCAN+rVV10 the cell's moment is 3 μB at the upper landing and 1 at the top, so the barrier assumes that the spin changes freely on the way.", "r²SCAN+rVV10": 3.22, "HSE06+rVV10": 2.68, "rev-vdW-DF2": 2.9, "RPBE": 3.18}, {"member": "monolayer 1H-TaS₂", "rev-vdW-DF2": 4.88, "r²SCAN+rVV10": 5.22, "RPBE": 4.71}, {"member": "monolayer 1H-WSe₂", "note": "In r²SCAN+rVV10 the cell's moment is 3 μB at the upper landing and 1 at the top, so the barrier assumes that the spin changes freely on the way.", "r²SCAN+rVV10": 6.29, "HSE06+rVV10": 5.77, "rev-vdW-DF2": 5.9, "RPBE": 6.47}, {"member": "monolayer 1H-WS₂", "note": "In r²SCAN+rVV10 the cell's moment is 3 μB at the upper landing and 1 at the top, so the barrier assumes that the spin changes freely on the way.", "r²SCAN+rVV10": 8.89, "HSE06+rVV10": 8.26, "rev-vdW-DF2": 8.48, "RPBE": 9.2}], "agreement": {"margin": 0.1, "all methods": {"on_each_member's_sign": {"agree": 6, "disagree": 0}, "on_each_pair's_order": {"agree": 14, "disagree": 0, "too_close_to_tell": 1}}, "rev-vdW-DF2 against r²SCAN+rVV10": {"on_each_member's_sign": {"agree": 6, "disagree": 0}, "on_each_pair's_order": {"agree": 14, "disagree": 0, "too_close_to_tell": 1}, "mean_difference": -0.378, "mean_absolute_difference_as_percent_of_the_mean_size": 6.2, "mean_absolute_difference_in_changes_between_members_as_percent_of_their_mean_size": 1.9}, "RPBE against r²SCAN+rVV10": {"on_each_member's_sign": {"agree": 6, "disagree": 0}, "on_each_pair's_order": {"agree": 15, "disagree": 0}, "mean_difference": 0.0183, "mean_absolute_difference_as_percent_of_the_mean_size": 3.3, "mean_absolute_difference_in_changes_between_members_as_percent_of_their_mean_size": 13.5}, "HSE06+rVV10 against r²SCAN+rVV10": {"on_each_member's_sign": {"agree": 5, "disagree": 0}, "on_each_pair's_order": {"agree": 10, "disagree": 0}, "mean_difference": -0.662, "mean_absolute_difference_as_percent_of_the_mean_size": 10.6, "mean_absolute_difference_in_changes_between_members_as_percent_of_their_mean_size": 7.0}}}, {"quantity": "the atom's binding energy in the deepest minimum that was found at the opening with the sheet's atoms in their places, from the free atom (positive where it binds), in eV", "methods_and_checks": ["Plane-wave PAW DFT in our DFT code, on a neutral, free-standing sheet. r²SCAN+rVV10 (in TaS₂ and NbS₂, rev-vdW-DF2) relaxed the minima and paths, which the learned potential PET-MAD-S 1.6 proposed, and the other functionals are single points at its structures. The barriers are unchecked, as we found no measured one for a metal's passage through a known opening. Against related measurements, mostly on supported sheets or bulk crystals, r²SCAN+rVV10 missed two of our marks. Taking a top under the free atom's energy plus 0.3 eV as passable, it gave 4 of 5 reported outcomes (3 of them inferred with DFT's help), but not the only one that was blocked, Au at bilayer silica. For K on graphene it gave a binding 46% (0.46 eV) stronger, and a height just over 7% lower, than those on graphite, against marks of 25% and 7%. It met our marks on 6 bond lengths in graphene's holes (1.2% off on average; 4 are EXAFS fits of N-doped carbon powders) and on adatoms' sites and magnetism (5 of 6 right, but not Co's site). The search can miss a lower path or minimum. A second one, with other random starts and twice the effort, moved 5 of 58 random cases' barriers by over 0.1 eV: one down by 0.4 eV (53%), and four up by 8 to 14%. Another learned potential led DFT to a barrier over 0.1 eV lower in 2 of 27 (by 4 to 5%), and to such a deeper minimum in 1 of 28 (by 7% of its binding). Cells about twice as large moved 10 barriers by 0.05 eV on average (1.5% of their mean, but 45% of the smallest), and their binding energies by up to 7%, though the cases that depend most on the k-mesh weren't among them. In 4 cases VASP, on the same structures, differed by up to 0.02 eV in the barrier (at most 8%) and up to 0.13 eV in the binding energy (29% of that one)."], "members": [{"member": "monolayer 1H-MoSe₂", "r²SCAN+rVV10": 0.51, "HSE06+rVV10": 0.56, "rev-vdW-DF2": 0.56, "RPBE": -0.06}, {"member": "monolayer 1H-MoS₂", "r²SCAN+rVV10": 0.47, "HSE06+rVV10": 0.49, "rev-vdW-DF2": 0.55, "RPBE": -0.07}, {"member": "monolayer 1H-MoTe₂", "r²SCAN+rVV10": 0.59, "HSE06+rVV10": 0.68, "rev-vdW-DF2": 0.63, "RPBE": -0.02}, {"member": "monolayer 1H-TaS₂", "note": "In rev-vdW-DF2 a minimum away from the opening lies 0.06 eV deeper.", "rev-vdW-DF2": 2.34, "RPBE": 1.46}, {"member": "monolayer 1H-WSe₂", "r²SCAN+rVV10": 0.44, "HSE06+rVV10": 0.5, "rev-vdW-DF2": 0.47, "RPBE": -0.09}, {"member": "monolayer 1H-WS₂", "r²SCAN+rVV10": 0.39, "HSE06+rVV10": 0.43, "rev-vdW-DF2": 0.44, "RPBE": -0.11}]}]}